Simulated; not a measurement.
{"formula": "Y6Au2N", "space_group": "P2_1/c", "property": "electric field gradients and quadrupole couplings", "method": {"name": "r²SCAN", "program": "dft", "known_error": "These runs use's own PAW data, which differ from the ground state's."}, "notes": ["The gradients are for atoms at rest. Vzz is the tensor's principal value of largest size. A coupling is the size of eQVzz/h, for the isotope's tabulated quadrupole moment Q (Stone, IAEA, INDC(NDS)-0833, 2021). A site's number counts its element's sites in the structure's order.", "Spin–orbit coupling is left out, which can move the gradients at and beside Au. In our tests it moved some heavy elements' by next to nothing, and Bi's in Bi₂Se₃ by over half."], "caution": "Some of these results are doubtful; see the notes after them.", "structure": {"cell": {"a": 6.644, "b": 6.914, "c": 11.683, "beta": 124.2}, "sites": [["Y", "4e", 0.1374, 0.0208, 0.2416], ["Y", "4e", 0.2525, 0.7162, 0.0527], ["Y", "4e", 0.3389, 0.2032, 0.0532], ["Au", "4e", 0.2786, 0.0616, 0.7504], ["N", "2a", 0, 0, 0]], "relaxed_in": "r²SCAN", "starting_structure": "a calculated one from the Alexandria database"}, "values": {"sites": {"Y1": {"Vzz_1e21_V_per_m2": 6.09, "asymmetry": 0.58}, "Y2": {"Vzz_1e21_V_per_m2": 5.61, "asymmetry": 0.91}, "Y3": {"Vzz_1e21_V_per_m2": 4.69, "asymmetry": 0.76}, "Au": {"Vzz_1e21_V_per_m2": 11.8, "asymmetry": 0.34, "Vzz_axis": "at 42° to its shortest bond (to Y)", "isotope": "197Au", "quadrupole_coupling_size_MHz": 156, "highest_NQR_line_MHz": 79.3}, "N": {"Vzz_1e21_V_per_m2": 0.34, "asymmetry": 0.71, "isotope": "14N", "quadrupole_coupling_size_MHz": 0.167, "highest_NQR_line_MHz": 0.155}}}, "ground_state": {"method": "r²SCAN", "program": "dft", "energy_above_hull_meV_per_atom": 18, "magnetic_order": "none"}, "notes_on_the_results": {"notes": ["By Löwdin's projections in the DFT code, Au's d orbitals hold 9.50 electrons, and dxy + dx²−y² − (dxz + dyz)/2 − dz² is −0.01, with z along the axis of Vzz. These counts move charge from anions to cations, so they compare only between sites with like neighbours, and to about 0.03 electron. A positive imbalance makes Vzz more positive, but uneven p orbitals, which aren't counted, often outweigh it.", "The gradient at Au is less sure than the known error says. Those of linear gold(I) were 11 to 38% too small, and those of square-planar gold(III) up to 1.9 mm/s off, most of all where the measured one is near zero.", "At Y1, Y2, Y3 and N, a coarser mesh of k-points may change the gradient by up to a quarter, or by 0.04 × 10²¹ V/m² where it is small.", "Where the asymmetry is near 1, Vzz's sign and axis say little."]}, "run_times": {"this_property": ["r²SCAN single point with electric field gradients (18 atoms, 420 k-points): 96 s on 16 vCPUs (Intel Xeon).", "r²SCAN single point with electric field gradients on a coarser k-mesh as a check (18 atoms, 216 k-points): 87 s on 4 vCPUs (Intel Xeon).", "r²SCAN single point (18 atoms, 216 k-points): 45 s on 16 vCPUs (Intel Xeon).", "Together these used 43 vCPU-minutes."]}}